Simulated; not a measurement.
{"formula": "BaZn6Ge2", "space_group": "P4/mmm", "property": "plasma frequency and Fermi velocity", "method": {"name": "r²SCAN", "program": "The DFT code and BoltzTraP2 26.3.1", "known_error": "In our tests on 28 metals, its plasma frequencies missed the measured ones by 13% in the median and were mostly too high, most of all in the magnets Fe and FeSn, at 1.7 and 2.6 times the measured."}, "notes": ["BoltzTraP2 interpolated the bands from 312 irreducible k-points. The sums over the Fermi surface are at 300 K, without spin–orbit coupling. The plasma frequency is Drude's, unscreened. All electrons are taken to have one mean free path λ, which isn't calculated. Correlations that make electrons heavier are left out."], "values": {"plasma_frequency_eV": 4.91, "rms_fermi_velocity_1e5_m_per_s": 8.92, "resistivity_times_mean_free_path_1e-16_ohm_m2": 19.3, "lowest_plasma_frequency_eV": 4.87, "highest_plasma_frequency_eV": 4.98, "resistivity_times_mean_free_path_along_best_axis_1e-16_ohm_m2": 18.9, "resistivity_times_mean_free_path_along_worst_axis_1e-16_ohm_m2": 20.2}, "structure": {"cell": {"a": 4.186, "c": 9.542}, "sites": [["Ba", "1a", 0, 0, 0], ["Zn", "1b", 0, 0, 0.5], ["Zn", "1d", 0.5, 0.5, 0.5], ["Zn", "4i", 0, 0.5, 0.3224], ["Ge", "2h", 0.5, 0.5, 0.1696]], "relaxed_in": "r²SCAN", "starting_structure": "a calculated one from the Alexandria database"}, "ground_state": {"method": "r²SCAN", "program": "dft", "energy_above_hull_meV_per_atom": 88, "magnetic_order": "none"}, "notes_on_the_results": {"notes": ["The plasma frequency is 4.87 eV in the ab plane and 4.98 along c, with a root mean square of 4.91. On their own k-mesh, these sums have 0.22 states per eV and atom at the Fermi level.", "The resistivity times λ is 18.9 × 10⁻¹⁶ Ω m² in the ab plane and 20.2 along c, with a harmonic mean of 19.3."]}, "run_times": {"this_property": ["r²SCAN single point with band energies, 2 runs (9 atoms, 256 k-points): 12 s (bands at 56 k-points) and 15 s (bands at 126 k-points) on 4 vCPUs (AMD EPYC).", "r²SCAN single point with band energies, 3 runs (9 atoms, 256 k-points): from 9 s (bands at 312 k-points) to 12 s (bands at 320 k-points) on 16 vCPUs (AMD EPYC), summing to 33 s.", "BoltzTraP2, band interpolation and Boltzmann transport, 3 runs (9 atoms): from 15 s (4 bands, 126 irreducible k-points) to 16 s (5 bands, 56 irreducible k-points) on 4 vCPUs (AMD EPYC), summing to 46 s.", "Together these used 14 vCPU-minutes."]}}